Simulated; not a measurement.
{"formula": "TiTaMn4", "space_group": "F-43m", "property": "optical response and colour of a metal", "method": {"name": "r²SCAN", "program": "dft", "known_error": "In our tests on 21 metals, its reflectance near 633 nm missed the measured one by 4 percentage points in the median, but by 19 to 28 in copper, TiN and AuAl₂, and in an earlier test by 38 in VN."}, "notes": ["The spectrum is that of independent particles, without local fields or spin–orbit coupling. The free electrons' damping isn't calculated, but taken as 0.1 eV. The transitions between bands are smeared by 0.1 eV, and their lifetimes, which would smooth peaks and dips, are left out.", "A reflectance is a flat surface's at normal incidence, and the colour is that of its mirror reflection in daylight. They and ε are means over polarisations. The film is free-standing and has that mean ε, and the sunlight is AM1.5G. The sphere is far smaller than the wavelength, and a value for a range is a mean over photon energy.", "These are the figures of the magnetic order that is given, and can change much with that order. The plasma energy and colour can be far off if the moments are false. Its magnetic order, with its orbitals, has less symmetry than the structure, and so adds to any difference between polarisations. Domains, or warmth, would average that part out.", "The lowest plasmon is taken as the first energy at which ε₁ rises through zero with an ε₂ under 2, or under 5 if that zero is sharp. The strongest peak of energy loss can lie far higher. Over 8 eV ε₁ often grazes zero, so the plasmon can be many eV wide, and another zero could have counted. Its energy hasn't been tested against measurement.", "The remaining notes are on the crystal's structure and ground state.", "r²SCAN can give a metal moments that are too large, or that the real one lacks, and can choose the wrong order."], "caution": "The crystal's structure or ground state is in some doubt; see the notes after the results.", "structure": {"cell": {"a": 6.881}, "sites": [["Ti", "4a", 0, 0, 0], ["Ta", "4c", 0.25, 0.25, 0.25], ["Mn", "16e", 0.6254, 0.6254, 0.6254]], "relaxed_in": "r²SCAN", "starting_structure": "a calculated one from the Alexandria database"}, "values": {"unscreened_plasma_energy_of_free_electrons_eV": 2.84, "lowest_plasmon_eV": 9.92, "interband_onset_eV": null, "reflectance_percent": {"450 nm": 59, "550 nm": 59, "633 nm": 59, "650 nm": 59}, "permittivity_at_633_nm": {"ε1": 4.0, "ε2": 31}, "interband_ε2": {"0.5 eV": 79, "0.75 eV": 58, "1 eV": 47, "1.25 eV": 41, "1.5 eV": 38, "2 eV": 31, "3 eV": 21, "5 eV": 10}, "colour_CIELAB": {"L*": 81, "a*": 1, "b*": 0, "C*": 1}, "sunlight_absorbed_by_an_opaque_piece_percent": 38, "daylight_through_a_10_nm_film_percent": 15, "width_of_hyperbolic_range_eV": null, "absorption_of_a_small_sphere_in_water_um2_per_um3": {"400 to 700 nm": 10, "700 to 1350 nm": 3.6}, "mean_interband_ε2_from_800_to_2500_nm": 50}, "ground_state": {"method": "r²SCAN", "program": "dft", "energy_above_hull_meV_per_atom": 46, "magnetic_order": "antiferromagnetic"}, "notes_on_the_results": {"notes": ["The mean ε₁ first rises through zero at 0.54 eV, but with an ε₂ of 80 that is too damped to count as a plasmon. The lowest zero that is sharp, or has little loss, is the plasmon at 9.92 eV.", "The mean ε₂ of the transitions between bands is already over 1 at 0.3 eV, the lowest energy that is looked at, so no onset is given. A clear window, in which it stays under 1 just above the plasmon, is looked for only where the plasmon lies under 5 eV.", "The absorption of a small sphere of it in water has no strong, clear peak between 0.5 and 5 eV, but rises to 48 μm² per μm³ by 5 eV. The sphere's plasmon needs ε₁ near −3.5 and a small ε₂.", "From 2.18 eV to 2.54 eV, ε₁ is negative for one polarisation and positive for another, and that is the widest of several such stretches. But to count as hyperbolic it has to be larger in size than ε₂ in both, and no such range is 0.05 eV wide. Within that stretch it comes nearest at 2.40 eV, where ε is −1.8 + 27i along c and 1.5 + 26i along b.", "The order of its spins splits polarisations that the structure makes alike, so its contrast between polarisations and any hyperbolic range may owe something to that order, and aren't given as values.", "The remaining notes are on the crystal's structure and ground state.", "In its magnetic order, a distortion strains the crystal by up to 1.0% and shifts atoms by up to 0.03 Å, which is averaged out in the structure that is given."]}, "run_times": {"this_property": ["r²SCAN single point with independent-particle optics (12 atoms, 500 k-points, 198 bands, k·p interpolation between the k-points, spin-polarised): 1.7 min on 16 vCPUs (AMD EPYC)."]}}